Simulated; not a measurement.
{"formula": "Sr3Fe2TcO9", "space_group": "C2/m", "property": "a calculation that gave no result", "of": {"calculation": "a sum over the Fermi surface"}, "method": {"name": "a sum over the Fermi surface, for the crystal as relaxed in r²SCAN+U (U = 2.5 eV on Fe)", "program": "dft"}, "notes": ["The remaining notes are on the crystal's structure and ground state.", "r²SCAN+U can choose the wrong magnetic order, or give one to a crystal that really has none."], "caution": "The crystal's structure or ground state is in some doubt; see the notes after the results.", "structure": {"cell": {"a": 17.513, "b": 7.918, "c": 5.533, "beta": 108.3}, "sites": [["Sr", "4g", 0, 0.2354, 0], ["Sr", "8j", 0.16, 0.2423, 0.6577], ["Fe", "2c", 0, 0, 0.5], ["Fe", "2d", 0, 0.5, 0.5], ["Fe", "4i", 0.1641, 0, 0.1629], ["Tc", "4i", 0.3322, 0, 0.8342], ["O", "4h", 0, 0.2556, 0.5], ["O", "4i", 0.0777, 0, 0.3048], ["O", "4i", 0.0939, 0, 0.8213], ["O", "4i", 0.2431, 0, 0.5339], ["O", "4i", 0.2651, 0, 0.0439], ["O", "4i", 0.4021, 0, 0.6287], ["O", "4i", 0.4245, 0, 0.1296], ["O", "8j", 0.1695, 0.2578, 0.1693]], "relaxed_in": "r²SCAN+U (U = 2.5 eV on Fe)", "starting_structure": "a guess, made by putting other elements into another crystal's structure, and relaxing or resizing it with learned potentials"}, "ground_state": {"method": "r²SCAN+U", "program": "dft", "energy_above_hull_meV_per_atom": 0, "magnetic_order": "ferrimagnetic"}, "notes_on_the_results": {"notes": ["The sums over the Fermi surface didn't settle. Its pockets are too small for the densest k-meshes that were used.", "The remaining notes are on the crystal's structure and ground state.", "The crystal comes out as a metal with its U, which suits insulators: a U favours moments, and an order of charges or orbitals that would open a gap can be missed."]}, "run_times": {"this_calculation": ["r²SCAN+U single point with band energies, 41 runs (30 atoms, 243 k-points, spin-polarised): from 78 s to 8.2 min (both of those: bands at 408 k-points) on 16 vCPUs, summing to 2.2 h.", "BoltzTraP2, band interpolation and Boltzmann transport, 4 runs (30 atoms, 6 bands): from 2 s (164 irreducible k-points) to 7 s (1,214 irreducible k-points) on 4 vCPUs (AMD EPYC), summing to 15 s.", "BoltzTraP2, band interpolation and Boltzmann transport, 2 runs (30 atoms, 6 bands): 27 s (3,614 irreducible k-points) and 5.2 min (10,610 irreducible k-points) on 32 vCPUs (Intel Xeon).", "Together these used 38 vCPU-hours."]}}